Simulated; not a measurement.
{"formula": "Ti2NbP", "space_group": "Cmcm", "property": "surface energy and work function", "of": {"face": "(0 0 1)", "terminations": ["half a plane of Ti, with Ti at 0.72 Å beneath it as cut", "half a plane of Ti, with NbP at 1.56 Å beneath it as cut"]}, "method": {"name": "r²SCAN on a slab", "program": "dft", "known_error": "In our r²SCAN tests, work functions were 0.2 eV too low on average and up to 0.7 (37 faces of 16 crystals), and five elements' mean surface energies within 21% of measurement; compounds' are untested."}, "notes": ["The surface stress is rough: in our test on one face of a metal, it went from 0.8 to 1.9 N/m with the mesh and the thickness.", "The cut leaves half of one plane on each side, and a face that ends in a whole plane can have very different values.", "The slab's two sides differ, so its energy and stress are their means, and any pair of numbers is in the order of the terminations.", "The slab is bare and stoichiometric. A learned potential (PET-OMat) chose its cut and starting positions, from which r²SCAN relaxed it, with its middle held. A reconstruction may have been missed, and no other thickness was tried."], "structure": {"cell": {"a": 3.434, "b": 9.461, "c": 7.663}, "sites": [["Ti", "8f", 0, 0.1396, 0.0468], ["Nb", "4c", 0, 0.4471, 0.25], ["P", "4c", 0, 0.7352, 0.25]], "relaxed_in": "r²SCAN", "starting_structure": "a guess, made by putting other elements into another crystal's structure, and relaxing or resizing it with learned potentials", "slab": {"atoms": 32, "thickness_A": 15.3, "surface_cell": {"a": 3.43, "b": 9.46, "gamma": 90.0}}}, "values": {"mean_surface_energy_J_per_m2": 2.67, "work_function_eV": [3.47, 3.21], "mean_tensile_surface_stress_averaged_over_directions_N_per_m": 1.8, "outer_atoms_move_out_from_slab_middle_A": [{"Ti": -0.09}, {"Ti": -0.26}]}, "ground_state": {"method": "r²SCAN", "program": "dft", "energy_above_hull_meV_per_atom": 0, "magnetic_order": "none"}, "notes_on_the_results": {"notes": ["The cut breaks 27.7 Ti–Nb (2.95 to 3.30 Å), 15.4 Ti–P (2.49 to 2.56 Å) and 12.3 Ti–Ti (2.74 to 3.12 Å) bonds per nm², for the two new faces together.", "Another cut of this face gives 2.55 J/m², as the mean of its two sides."]}, "run_times": {"this_property": ["The learned potential PET-OMat, first guess at the structure, which DFT may not use (8 atoms): 8 s on 4 vCPUs (Intel Xeon).", "The learned potential PET-OMat, screening and relaxations of candidate slabs, 3 runs (at most 112 atoms): from 31 s (1 face) to 2.4 min (13 faces) on 16 vCPUs, summing to 3.5 min.", "r²SCAN relaxation in a fixed cell, 4 runs (cell with vacuum): from 49 s (16 atoms, 121 k-points, 6 steps) to 3.4 min (32 atoms, 44 k-points, 8 steps) on 16 vCPUs (Intel Xeon), summing to 6.2 min.", "r²SCAN single point, 8 runs: from 21 s (8 atoms, 2,304 k-points) to 2.9 min (32 atoms, 96 k-points, cell with vacuum) on 16 vCPUs (Intel Xeon), summing to 8.7 min.", "Together these used 4.9 vCPU-hours.", "These runs were for 4 cuts of its faces together."]}}